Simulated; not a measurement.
{"formula": "SrZn2N2", "space_group": "P-3m1", "property": "relaxed structure and formation energy", "method": {"name": "r²SCAN", "program": "dft", "known_error": "On compounds other than oxides and halides in our tests, it missed measured formation enthalpies by 0.06 eV per atom and volumes by 1.6% on average. Its competing phases and elements may have used any of our builds. Put on one zero, their energies agreed within 0.13 meV per atom in nine of ten, but about one magnetic run in fifty ended in another state."}, "notes": ["A learned potential took the relaxation's first steps, and DFT finished it. No distortion of lower symmetry was looked for, except any that an order of spins or orbitals brings, so the crystal may be unstable against one.", "The hull is built from a list of measured and predicted phases of these elements, in the same method. Most of those were relaxed by a learned potential and then loosely by DFT, which in a few left the potential's cell as it was.", "The formation energy is relative to fcc Sr (ferromagnetic in r²SCAN, unlike the real metal; the moments lower that metal by about 8 meV per Sr atom), hcp Zn and N₂ molecules.", "The relaxed crystal is itself among the listed phases, one from the Materials Project."], "values": {"formation_energy_eV_per_atom": -0.431, "energy_above_hull_meV_per_atom": 0, "cohesive_energy_eV_per_atom": 3.29, "band_gap_eV": 0.94, "gap_is_direct": true, "least_direct_gap_eV": 0.94, "density_g_per_cm3": 6.1, "volume_Å3_per_atom": 13.42, "magnetic_order": "none", "dimensions_of_bonding": 3, "is_polar": false, "nearest_neighbours_Å": {"Zn–N": 2.12, "Sr–N": 2.67}, "neighbours": {"Sr": "6 N at 2.67 Å and 6 Zn at 3.08 Å [SrN₆ octahedron, angles 83 to 97°]", "Zn": "4 N (3 at 2.12 and 1 at 2.19 Å), 3 Zn at 2.59 Å and 3 Sr at 3.08 Å [ZnN₄ tetrahedron, angles 106 to 113°]", "N": "4 Zn (3 at 2.12 and 1 at 2.19 Å) and 3 Sr at 2.67 Å"}, "shortest_distances_of_other_pairs_Å": {"Sr–Sr": 3.53}, "lowest_mixture_of_other_formulas": [{"formula": "SrN2", "space_group": "I4/mmm", "share_of_atoms": 0.506, "formation_energy_eV_per_atom": -0.654, "structure_is_from": "the Materials Project"}, {"formula": "Sr4Zn51", "space_group": "R-3", "share_of_atoms": 0.431, "formation_energy_eV_per_atom": -0.219, "structure_is_from": "the Materials Project"}, {"formula": "N2", "space_group": "Pa-3", "share_of_atoms": 0.063, "formation_energy_eV_per_atom": -0.016, "structure_is_from": "the Materials Project"}], "energy_above_that_mixture_meV_per_atom": -5}, "measured": ["Measured: band gap 1.6 eV (powder)."], "structure": {"cell": {"a": 3.528, "c": 6.224}, "sites": [["Sr", "1a", 0, 0, 0], ["Zn", "2d", "1/3", "2/3", 0.3714], ["N", "2d", "1/3", "2/3", 0.7232]], "relaxed_in": "r²SCAN", "before_relaxation": {"source": "a calculated one from the Materials Project", "space_group": "P-3m1", "cell": {"a": 3.573, "c": 6.279}, "sites": [["Sr", "1a", 0, 0, 0], ["Zn", "2d", "1/3", "2/3", 0.3709], ["N", "2d", "1/3", "2/3", 0.7253]]}}, "notes_on_the_results": {"notes": ["Through its 6 N, Sr shares edges with 6 Sr and 6 Zn, and corners with 12 Zn. Through its 4 N, Zn shares edges with 3 Sr and 3 Zn, and corners with 6 Sr and 6 Zn (Zn–N–Zn 113°).", "Learned potentials relaxed some other structures of this formula and put them higher, and DFT didn't calculate them, so one may still be lower. The nearest are in space groups C2/m and I4/mcm, and are estimated to lie about 30 and 145 meV per atom higher.", "No moments survive from a start with parallel spins.", "The band gap is direct, at Γ.", "At its size, the gap in r²SCAN is typically 20 to 40% too narrow, by our tests, and can be under half the real one."]}, "run_times": {"relaxation_and_ground_state": ["The learned potential PET-MAD, first guess at the structure, which DFT may not use (5 atoms): 11 s on 4 vCPUs (AMD EPYC).", "r²SCAN single point, 2 runs (5 atoms): 4 s (648 k-points) and 8 s (196 k-points, spin-polarised) on 4 vCPUs.", "r²SCAN relaxation (5 atoms, 320 k-points, 5 steps): 6 s on 4 vCPUs (Intel Xeon Platinum 8375C).", "r²SCAN single point with band energies, 2 runs (5 atoms, 375 k-points): 4 s (bands at 3 k-points) and 8 s (bands at 202 k-points) on 4 vCPUs (AMD EPYC).", "Together these used 2.7 vCPU-minutes."]}}